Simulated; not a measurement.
{"series": "the passivants of one O vacancy (at O234, a vacancy of O) in a stack of amorphous Al₂O₃ on amorphous InGaZnO₄, by the passivant", "what_changes": "the passivant", "about": "These values are gathered from the members' own records, and the series may have further members that aren't given here. A pair of members is compared in the methods that have both. The methods disagree on it if two put it in opposite orders, each by more than any stated margin, and it's otherwise too close to tell if one is within that margin. Signs are counted likewise. A percentage is null where the mean size is within the margin. Agreement between methods doesn't show that they're right.", "quantities": [{"quantity": "the binding energy against the free atoms or radicals, in eV, with the Fermi level at mid-gap in amorphous InGaZnO₄", "methods_and_checks": ["Plane-wave PAW DFT, with waves that fade out about a cutoff of 510 eV and end at 561, the one k-point (¼, ¼, ¼) and 0.01 eV of Gaussian smearing. The meta-GGA r²SCAN and the screened hybrid HSE06 each relaxed all the atoms, at a fixed lattice. The learned potential PET-MAD proposed the forms. Each defect is in its lowest held charge, and a group such as OH is whole unless a note says otherwise. A layer's band edges are calculated apart, in the same functional on a k-mesh, and lined up by the potential at its inner atoms. They are the bulk material's, and lack a thin layer's confinement, though a monolayer's are those of the lone sheet. A crystal's have r²SCAN's shift from spin–orbit coupling, which nothing else has, and a glass's lie in the tails of its bands. Against 10 measured activation energies of H₂'s reaction with dangling bonds and of the H's loss, with zero-point terms, HSE06 was 0.35 eV off on average (16% of their size). That missed our marks, but beat predicting no change between like cases. The others' mean misses were: HISS 0.36 eV (17%), r²SCAN 0.39 eV (18%). At the Si and Ge of a channel, its barriers counted from H₂ in the gas were on average 0.33 eV too low (21%), and its energies to free an H atom 0.48 eV too high (18%). Some of the measured barriers count from H₂ dissolved in the oxide, which could move that first error by 0.1 eV (6%) either way. Those are all in Si, SiGe, SiC or SiO₂, and no other material's, passivant's or step's energy was checked. r²SCAN's anharmonic X–H stretches were on average 2.6% from 12 measured ones, some of them on free surfaces. That failed our check, as it did no better between like cases than predicting no change. Against 10 measured levels of dangling bonds at Si and SiC under SiO₂, HSE06 was 0.58 eV off on average (28% of the gap). That failed our check, as it did no better between like cases than predicting no change. On Si its +1/0 levels were on average 0.31 eV too low (28%), and its 0/−1 levels 0.13 eV too high (12%). Against 46 measured levels of main-group defects in bulk crystals, placed in the middle of such stacks' channels, HSE06 gave a value for 43, and was 0.13 eV off on average (7% of the gap). That missed our marks, but beat predicting no change between like cases. Against 24 measured levels of transition metals placed likewise, HSE06 was 0.18 eV off on average (13% of the gap). That passed our check. Against 9 measured levels in insulators, which are less surely assigned, HSE06 gave a value for 7, and was 0.54 eV off on average (8% of the insulator's calculated gap), mostly too low. That missed our marks, but beat predicting no change between like cases. Against 36 measured valence offsets at insulators, HSE06 was 0.73 eV off on average (36% of their size), mostly too low. That missed our marks, but beat predicting no change between like cases. HSE06's isotropic hyperfine couplings were a median of 22% from 9 measured ones. That missed our marks, but beat predicting no change between like cases. For amorphous Al₂O₃ on amorphous InGaZnO₄, the HSE06 barrier for holes from amorphous InGaZnO₄ into amorphous Al₂O₃, as a mean over its interfaces, is 1.21 eV (127%) under one laboratory's measurement, and has the opposite sign, so which side's band edge is the higher is probably wrong here."], "members": [{"member": "2 F", "note": "At mid-gap HSE06 has the charge +2 when bare, and 0 with the passivant. Bare: In r²SCAN charge +2 lies 0.22 eV lower, by its relaxation alone, once the defect has moved to a site nearby, which isn't counted here. Bare: In HSE06's charge +2 the stack has rebonded well beyond the defect, and an atom over 5 Å away has moved by over 1 Å. Its energy and levels include that rearrangement.", "HSE06": 5.64, "HISS": 5.74, "r²SCAN": 6.77}, {"member": "2 H", "note": "At mid-gap HSE06 has the charge +2 when bare, and +4 with the passivant. In HSE06's charge +4 the passivant has left the vacancy's neighbours, and bonds only to O207 and O236. The stack's own O236 lies within 1.2 Å of the vacant site, so that charge's energies and levels aren't those of an open vacancy. Bare: In r²SCAN charge +2 lies 0.22 eV lower, by its relaxation alone, once the defect has moved to a site nearby, which isn't counted here. Bare: In HSE06's charge +2 the stack has rebonded well beyond the defect, and an atom over 5 Å away has moved by over 1 Å. Its energy and levels include that rearrangement. With the passivant: In HSE06 these atoms have left their sites in the clean stack, by up to 1.6 Å: in charge +4, O236. The energies and levels of such a charge include that rearrangement. With the passivant: In HSE06's charge +4 and +2 the stack has rebonded well beyond the defect, and an atom over 5 Å away has moved by over 1 Å. Its energy and levels include that rearrangement."}, {"member": "F", "note": "At mid-gap HSE06 has the charge +2 when bare, and +1 with the passivant. Bare: In r²SCAN charge +2 lies 0.22 eV lower, by its relaxation alone, once the defect has moved to a site nearby, which isn't counted here. Bare: In HSE06's charge +2 the stack has rebonded well beyond the defect, and an atom over 5 Å away has moved by over 1 Å. Its energy and levels include that rearrangement. With the passivant: In charge +1 the atoms ended in different forms in HSE06 and r²SCAN, so part of their difference is one of structure.", "r²SCAN": 3.79}, {"member": "H", "note": "At mid-gap HSE06 has the charge +2 when bare, and +3 with the passivant. In HSE06's charge +3 the passivant has left the vacancy's neighbours, and bonds only to O270. The vacancy has itself moved or spread, so that charge's energies and levels include a rearrangement, which the bare defect's may lack. In HSE06's charge +2 the passivant has left the vacancy's neighbours, and bonds only to O201. That charge's energies and levels are those of the open vacancy with the passivant beside it. Bare: In r²SCAN charge +2 lies 0.22 eV lower, by its relaxation alone, once the defect has moved to a site nearby, which isn't counted here. Bare: In HSE06's charge +2 the stack has rebonded well beyond the defect, and an atom over 5 Å away has moved by over 1 Å. Its energy and levels include that rearrangement. With the passivant: In charge +3 the atoms ended in different forms in HSE06 and r²SCAN, so part of their difference is one of structure. With the passivant: In HSE06's charge +3 the stack has rebonded well beyond the defect, and an atom over 5 Å away has moved by over 1 Å. Its energy and levels include that rearrangement."}, {"member": "N", "note": "At mid-gap HSE06 has the charge +2 when bare, and +4 with the passivant. In HSE06's charge +4 the passivated vacancy has moved or spread, by the test that the bare one has. Such a charge's energies and levels include that rearrangement. Bare: In r²SCAN charge +2 lies 0.22 eV lower, by its relaxation alone, once the defect has moved to a site nearby, which isn't counted here. Bare: In HSE06's charge +2 the stack has rebonded well beyond the defect, and an atom over 5 Å away has moved by over 1 Å. Its energy and levels include that rearrangement. With the passivant: In r²SCAN charge +4 lies 0.19 eV lower, by its relaxation alone, once the defect has moved to a site nearby, which isn't counted here. With the passivant: In HSE06 these atoms have left their sites in the clean stack, by up to 2.0 Å: in charge +5, O233; in charge +4, N271, O233, O236 and O270; in charge +3, N271; in charge +2 and +1, O236. The energies and levels of such a charge include that rearrangement. With the passivant: In HSE06's charge +5, +4 and +3 the stack has rebonded well beyond the defect, and an atom over 5 Å away has moved by over 1 Å. Its energy and levels include that rearrangement. With the passivant: In HSE06 the far atoms' potential fits the model of charge +5 and +4 poorly, so its correction is less sure.", "r²SCAN": 1.95}]}, {"quantity": "the energy that passivation takes up, in eV, with atoms exchanged with their elements and the Fermi level at mid-gap in amorphous InGaZnO₄", "methods_and_checks": ["Plane-wave PAW DFT, with waves that fade out about a cutoff of 510 eV and end at 561, the one k-point (¼, ¼, ¼) and 0.01 eV of Gaussian smearing. The meta-GGA r²SCAN and the screened hybrid HSE06 each relaxed all the atoms, at a fixed lattice. The learned potential PET-MAD proposed the forms. Each defect is in its lowest held charge, and a group such as OH is whole unless a note says otherwise. A layer's band edges are calculated apart, in the same functional on a k-mesh, and lined up by the potential at its inner atoms. They are the bulk material's, and lack a thin layer's confinement, though a monolayer's are those of the lone sheet. A crystal's have r²SCAN's shift from spin–orbit coupling, which nothing else has, and a glass's lie in the tails of its bands. Against 10 measured activation energies of H₂'s reaction with dangling bonds and of the H's loss, with zero-point terms, HSE06 was 0.35 eV off on average (16% of their size). That missed our marks, but beat predicting no change between like cases. The others' mean misses were: HISS 0.36 eV (17%), r²SCAN 0.39 eV (18%). At the Si and Ge of a channel, its barriers counted from H₂ in the gas were on average 0.33 eV too low (21%), and its energies to free an H atom 0.48 eV too high (18%). Some of the measured barriers count from H₂ dissolved in the oxide, which could move that first error by 0.1 eV (6%) either way. Those are all in Si, SiGe, SiC or SiO₂, and no other material's, passivant's or step's energy was checked. r²SCAN's anharmonic X–H stretches were on average 2.6% from 12 measured ones, some of them on free surfaces. That failed our check, as it did no better between like cases than predicting no change. Against 10 measured levels of dangling bonds at Si and SiC under SiO₂, HSE06 was 0.58 eV off on average (28% of the gap). That failed our check, as it did no better between like cases than predicting no change. On Si its +1/0 levels were on average 0.31 eV too low (28%), and its 0/−1 levels 0.13 eV too high (12%). Against 46 measured levels of main-group defects in bulk crystals, placed in the middle of such stacks' channels, HSE06 gave a value for 43, and was 0.13 eV off on average (7% of the gap). That missed our marks, but beat predicting no change between like cases. Against 24 measured levels of transition metals placed likewise, HSE06 was 0.18 eV off on average (13% of the gap). That passed our check. Against 9 measured levels in insulators, which are less surely assigned, HSE06 gave a value for 7, and was 0.54 eV off on average (8% of the insulator's calculated gap), mostly too low. That missed our marks, but beat predicting no change between like cases. Against 36 measured valence offsets at insulators, HSE06 was 0.73 eV off on average (36% of their size), mostly too low. That missed our marks, but beat predicting no change between like cases. HSE06's isotropic hyperfine couplings were a median of 22% from 9 measured ones. That missed our marks, but beat predicting no change between like cases. For amorphous Al₂O₃ on amorphous InGaZnO₄, the HSE06 barrier for holes from amorphous InGaZnO₄ into amorphous Al₂O₃, as a mean over its interfaces, is 1.21 eV (127%) under one laboratory's measurement, and has the opposite sign, so which side's band edge is the higher is probably wrong here."], "members": [{"member": "2 F", "note": "At mid-gap HSE06 has the charge +2 when bare, and 0 with the passivant. Bare: In r²SCAN charge +2 lies 0.22 eV lower, by its relaxation alone, once the defect has moved to a site nearby, which isn't counted here. Bare: In HSE06's charge +2 the stack has rebonded well beyond the defect, and an atom over 5 Å away has moved by over 1 Å. Its energy and levels include that rearrangement.", "HSE06": -4.09, "HISS": -4.45, "r²SCAN": -5.06}, {"member": "2 H", "note": "At mid-gap HSE06 has the charge +2 when bare, and +4 with the passivant. In HSE06's charge +4 the passivant has left the vacancy's neighbours, and bonds only to O207 and O236. The stack's own O236 lies within 1.2 Å of the vacant site, so that charge's energies and levels aren't those of an open vacancy. Bare: In r²SCAN charge +2 lies 0.22 eV lower, by its relaxation alone, once the defect has moved to a site nearby, which isn't counted here. Bare: In HSE06's charge +2 the stack has rebonded well beyond the defect, and an atom over 5 Å away has moved by over 1 Å. Its energy and levels include that rearrangement. With the passivant: In HSE06 these atoms have left their sites in the clean stack, by up to 1.6 Å: in charge +4, O236. The energies and levels of such a charge include that rearrangement. With the passivant: In HSE06's charge +4 and +2 the stack has rebonded well beyond the defect, and an atom over 5 Å away has moved by over 1 Å. Its energy and levels include that rearrangement."}, {"member": "F", "note": "At mid-gap HSE06 has the charge +2 when bare, and +1 with the passivant. Bare: In r²SCAN charge +2 lies 0.22 eV lower, by its relaxation alone, once the defect has moved to a site nearby, which isn't counted here. Bare: In HSE06's charge +2 the stack has rebonded well beyond the defect, and an atom over 5 Å away has moved by over 1 Å. Its energy and levels include that rearrangement. With the passivant: In charge +1 the atoms ended in different forms in HSE06 and r²SCAN, so part of their difference is one of structure."}, {"member": "H", "note": "At mid-gap HSE06 has the charge +2 when bare, and +3 with the passivant. In HSE06's charge +3 the passivant has left the vacancy's neighbours, and bonds only to O270. The vacancy has itself moved or spread, so that charge's energies and levels include a rearrangement, which the bare defect's may lack. In HSE06's charge +2 the passivant has left the vacancy's neighbours, and bonds only to O201. That charge's energies and levels are those of the open vacancy with the passivant beside it. Bare: In r²SCAN charge +2 lies 0.22 eV lower, by its relaxation alone, once the defect has moved to a site nearby, which isn't counted here. Bare: In HSE06's charge +2 the stack has rebonded well beyond the defect, and an atom over 5 Å away has moved by over 1 Å. Its energy and levels include that rearrangement. With the passivant: In charge +3 the atoms ended in different forms in HSE06 and r²SCAN, so part of their difference is one of structure. With the passivant: In HSE06's charge +3 the stack has rebonded well beyond the defect, and an atom over 5 Å away has moved by over 1 Å. Its energy and levels include that rearrangement."}, {"member": "N", "note": "At mid-gap HSE06 has the charge +2 when bare, and +4 with the passivant. In HSE06's charge +4 the passivated vacancy has moved or spread, by the test that the bare one has. Such a charge's energies and levels include that rearrangement. Bare: In r²SCAN charge +2 lies 0.22 eV lower, by its relaxation alone, once the defect has moved to a site nearby, which isn't counted here. Bare: In HSE06's charge +2 the stack has rebonded well beyond the defect, and an atom over 5 Å away has moved by over 1 Å. Its energy and levels include that rearrangement. With the passivant: In r²SCAN charge +4 lies 0.19 eV lower, by its relaxation alone, once the defect has moved to a site nearby, which isn't counted here. With the passivant: In HSE06 these atoms have left their sites in the clean stack, by up to 2.0 Å: in charge +5, O233; in charge +4, N271, O233, O236 and O270; in charge +3, N271; in charge +2 and +1, O236. The energies and levels of such a charge include that rearrangement. With the passivant: In HSE06's charge +5, +4 and +3 the stack has rebonded well beyond the defect, and an atom over 5 Å away has moved by over 1 Å. Its energy and levels include that rearrangement. With the passivant: In HSE06 the far atoms' potential fits the model of charge +5 and +4 poorly, so its correction is less sure.", "r²SCAN": 2.84}]}, {"quantity": "the level +4/+2 with the passivant, in eV over the valence edge of amorphous InGaZnO₄", "methods_and_checks": ["Plane-wave PAW DFT, with waves that fade out about a cutoff of 510 eV and end at 561, the one k-point (¼, ¼, ¼) and 0.01 eV of Gaussian smearing. The meta-GGA r²SCAN and the screened hybrid HSE06 each relaxed all the atoms, at a fixed lattice. The learned potential PET-MAD proposed the forms. Each defect is in its lowest held charge, and a group such as OH is whole unless a note says otherwise. A layer's band edges are calculated apart, in the same functional on a k-mesh, and lined up by the potential at its inner atoms. They are the bulk material's, and lack a thin layer's confinement, though a monolayer's are those of the lone sheet. A crystal's have r²SCAN's shift from spin–orbit coupling, which nothing else has, and a glass's lie in the tails of its bands. Against 10 measured activation energies of H₂'s reaction with dangling bonds and of the H's loss, with zero-point terms, HSE06 was 0.35 eV off on average (16% of their size). That missed our marks, but beat predicting no change between like cases. The others' mean misses were: HISS 0.36 eV (17%), r²SCAN 0.39 eV (18%). At the Si and Ge of a channel, its barriers counted from H₂ in the gas were on average 0.33 eV too low (21%), and its energies to free an H atom 0.48 eV too high (18%). Some of the measured barriers count from H₂ dissolved in the oxide, which could move that first error by 0.1 eV (6%) either way. Those are all in Si, SiGe, SiC or SiO₂, and no other material's, passivant's or step's energy was checked. r²SCAN's anharmonic X–H stretches were on average 2.6% from 12 measured ones, some of them on free surfaces. That failed our check, as it did no better between like cases than predicting no change. Against 10 measured levels of dangling bonds at Si and SiC under SiO₂, HSE06 was 0.58 eV off on average (28% of the gap). That failed our check, as it did no better between like cases than predicting no change. On Si its +1/0 levels were on average 0.31 eV too low (28%), and its 0/−1 levels 0.13 eV too high (12%). Against 46 measured levels of main-group defects in bulk crystals, placed in the middle of such stacks' channels, HSE06 gave a value for 43, and was 0.13 eV off on average (7% of the gap). That missed our marks, but beat predicting no change between like cases. Against 24 measured levels of transition metals placed likewise, HSE06 was 0.18 eV off on average (13% of the gap). That passed our check. Against 9 measured levels in insulators, which are less surely assigned, HSE06 gave a value for 7, and was 0.54 eV off on average (8% of the insulator's calculated gap), mostly too low. That missed our marks, but beat predicting no change between like cases. Against 36 measured valence offsets at insulators, HSE06 was 0.73 eV off on average (36% of their size), mostly too low. That missed our marks, but beat predicting no change between like cases. HSE06's isotropic hyperfine couplings were a median of 22% from 9 measured ones. That missed our marks, but beat predicting no change between like cases. For amorphous Al₂O₃ on amorphous InGaZnO₄, the HSE06 barrier for holes from amorphous InGaZnO₄ into amorphous Al₂O₃, as a mean over its interfaces, is 1.21 eV (127%) under one laboratory's measurement, and has the opposite sign, so which side's band edge is the higher is probably wrong here."], "members": [{"member": "2 H", "note": "In HSE06's charge +4 the passivant has left the vacancy's neighbours, and bonds only to O207 and O236. The stack's own O236 lies within 1.2 Å of the vacant site, so that charge's energies and levels aren't those of an open vacancy. Bare: In r²SCAN charge +2 lies 0.22 eV lower, by its relaxation alone, once the defect has moved to a site nearby, which isn't counted here. Bare: In HSE06's charge +2 the stack has rebonded well beyond the defect, and an atom over 5 Å away has moved by over 1 Å. Its energy and levels include that rearrangement. With the passivant: In HSE06 these atoms have left their sites in the clean stack, by up to 1.6 Å: in charge +4, O236. The energies and levels of such a charge include that rearrangement. With the passivant: In HSE06's charge +4 and +2 the stack has rebonded well beyond the defect, and an atom over 5 Å away has moved by over 1 Å. Its energy and levels include that rearrangement."}, {"member": "N", "note": "In HSE06's charge +4 the passivated vacancy has moved or spread, by the test that the bare one has. Such a charge's energies and levels include that rearrangement. Bare: In r²SCAN charge +2 lies 0.22 eV lower, by its relaxation alone, once the defect has moved to a site nearby, which isn't counted here. Bare: In HSE06's charge +2 the stack has rebonded well beyond the defect, and an atom over 5 Å away has moved by over 1 Å. Its energy and levels include that rearrangement. With the passivant: In r²SCAN charge +4 lies 0.19 eV lower, by its relaxation alone, once the defect has moved to a site nearby, which isn't counted here. With the passivant: In HSE06 these atoms have left their sites in the clean stack, by up to 2.0 Å: in charge +5, O233; in charge +4, N271, O233, O236 and O270; in charge +3, N271; in charge +2 and +1, O236. The energies and levels of such a charge include that rearrangement. With the passivant: In HSE06's charge +5, +4 and +3 the stack has rebonded well beyond the defect, and an atom over 5 Å away has moved by over 1 Å. Its energy and levels include that rearrangement. With the passivant: In HSE06 the far atoms' potential fits the model of charge +5 and +4 poorly, so its correction is less sure.", "HSE06": 1.94, "HISS": 2.45, "TASK": 1.24, "r²SCAN": 1.07}]}, {"quantity": "the level +3/+2 with the passivant, in eV over the valence edge of amorphous InGaZnO₄", "methods_and_checks": ["Plane-wave PAW DFT, with waves that fade out about a cutoff of 510 eV and end at 561, the one k-point (¼, ¼, ¼) and 0.01 eV of Gaussian smearing. The meta-GGA r²SCAN and the screened hybrid HSE06 each relaxed all the atoms, at a fixed lattice. The learned potential PET-MAD proposed the forms. Each defect is in its lowest held charge, and a group such as OH is whole unless a note says otherwise. A layer's band edges are calculated apart, in the same functional on a k-mesh, and lined up by the potential at its inner atoms. They are the bulk material's, and lack a thin layer's confinement, though a monolayer's are those of the lone sheet. A crystal's have r²SCAN's shift from spin–orbit coupling, which nothing else has, and a glass's lie in the tails of its bands. Against 10 measured activation energies of H₂'s reaction with dangling bonds and of the H's loss, with zero-point terms, HSE06 was 0.35 eV off on average (16% of their size). That missed our marks, but beat predicting no change between like cases. The others' mean misses were: HISS 0.36 eV (17%), r²SCAN 0.39 eV (18%). At the Si and Ge of a channel, its barriers counted from H₂ in the gas were on average 0.33 eV too low (21%), and its energies to free an H atom 0.48 eV too high (18%). Some of the measured barriers count from H₂ dissolved in the oxide, which could move that first error by 0.1 eV (6%) either way. Those are all in Si, SiGe, SiC or SiO₂, and no other material's, passivant's or step's energy was checked. r²SCAN's anharmonic X–H stretches were on average 2.6% from 12 measured ones, some of them on free surfaces. That failed our check, as it did no better between like cases than predicting no change. Against 10 measured levels of dangling bonds at Si and SiC under SiO₂, HSE06 was 0.58 eV off on average (28% of the gap). That failed our check, as it did no better between like cases than predicting no change. On Si its +1/0 levels were on average 0.31 eV too low (28%), and its 0/−1 levels 0.13 eV too high (12%). Against 46 measured levels of main-group defects in bulk crystals, placed in the middle of such stacks' channels, HSE06 gave a value for 43, and was 0.13 eV off on average (7% of the gap). That missed our marks, but beat predicting no change between like cases. Against 24 measured levels of transition metals placed likewise, HSE06 was 0.18 eV off on average (13% of the gap). That passed our check. Against 9 measured levels in insulators, which are less surely assigned, HSE06 gave a value for 7, and was 0.54 eV off on average (8% of the insulator's calculated gap), mostly too low. That missed our marks, but beat predicting no change between like cases. Against 36 measured valence offsets at insulators, HSE06 was 0.73 eV off on average (36% of their size), mostly too low. That missed our marks, but beat predicting no change between like cases. HSE06's isotropic hyperfine couplings were a median of 22% from 9 measured ones. That missed our marks, but beat predicting no change between like cases. For amorphous Al₂O₃ on amorphous InGaZnO₄, the HSE06 barrier for holes from amorphous InGaZnO₄ into amorphous Al₂O₃, as a mean over its interfaces, is 1.21 eV (127%) under one laboratory's measurement, and has the opposite sign, so which side's band edge is the higher is probably wrong here."], "members": [{"member": "H", "note": "In HSE06 these two charges are never the lowest together. In HSE06's charge +3 the passivant has left the vacancy's neighbours, and bonds only to O270. The vacancy has itself moved or spread, so that charge's energies and levels include a rearrangement, which the bare defect's may lack. In HSE06's charge +2 the passivant has left the vacancy's neighbours, and bonds only to O201. That charge's energies and levels are those of the open vacancy with the passivant beside it. Bare: In r²SCAN charge +2 lies 0.22 eV lower, by its relaxation alone, once the defect has moved to a site nearby, which isn't counted here. Bare: In HSE06's charge +2 the stack has rebonded well beyond the defect, and an atom over 5 Å away has moved by over 1 Å. Its energy and levels include that rearrangement. With the passivant: In charge +3 the atoms ended in different forms in HSE06 and r²SCAN, so part of their difference is one of structure. With the passivant: In HSE06's charge +3 the stack has rebonded well beyond the defect, and an atom over 5 Å away has moved by over 1 Å. Its energy and levels include that rearrangement.", "r²SCAN": 4.51}, {"member": "N", "note": "In HSE06 these two charges are never the lowest together. In HSE06's charge +4 the passivated vacancy has moved or spread, by the test that the bare one has. Such a charge's energies and levels include that rearrangement. Bare: In r²SCAN charge +2 lies 0.22 eV lower, by its relaxation alone, once the defect has moved to a site nearby, which isn't counted here. Bare: In HSE06's charge +2 the stack has rebonded well beyond the defect, and an atom over 5 Å away has moved by over 1 Å. Its energy and levels include that rearrangement. With the passivant: In r²SCAN charge +4 lies 0.19 eV lower, by its relaxation alone, once the defect has moved to a site nearby, which isn't counted here. With the passivant: In HSE06 these atoms have left their sites in the clean stack, by up to 2.0 Å: in charge +5, O233; in charge +4, N271, O233, O236 and O270; in charge +3, N271; in charge +2 and +1, O236. The energies and levels of such a charge include that rearrangement. With the passivant: In HSE06's charge +5, +4 and +3 the stack has rebonded well beyond the defect, and an atom over 5 Å away has moved by over 1 Å. Its energy and levels include that rearrangement. With the passivant: In HSE06 the far atoms' potential fits the model of charge +5 and +4 poorly, so its correction is less sure.", "HISS": 2.12, "TASK": 0.47, "r²SCAN": 0.58}]}, {"quantity": "the level +2/+1 with the passivant, in eV over the valence edge of amorphous InGaZnO₄", "methods_and_checks": ["Plane-wave PAW DFT, with waves that fade out about a cutoff of 510 eV and end at 561, the one k-point (¼, ¼, ¼) and 0.01 eV of Gaussian smearing. The meta-GGA r²SCAN and the screened hybrid HSE06 each relaxed all the atoms, at a fixed lattice. The learned potential PET-MAD proposed the forms. Each defect is in its lowest held charge, and a group such as OH is whole unless a note says otherwise. A layer's band edges are calculated apart, in the same functional on a k-mesh, and lined up by the potential at its inner atoms. They are the bulk material's, and lack a thin layer's confinement, though a monolayer's are those of the lone sheet. A crystal's have r²SCAN's shift from spin–orbit coupling, which nothing else has, and a glass's lie in the tails of its bands. Against 10 measured activation energies of H₂'s reaction with dangling bonds and of the H's loss, with zero-point terms, HSE06 was 0.35 eV off on average (16% of their size). That missed our marks, but beat predicting no change between like cases. The others' mean misses were: HISS 0.36 eV (17%), r²SCAN 0.39 eV (18%). At the Si and Ge of a channel, its barriers counted from H₂ in the gas were on average 0.33 eV too low (21%), and its energies to free an H atom 0.48 eV too high (18%). Some of the measured barriers count from H₂ dissolved in the oxide, which could move that first error by 0.1 eV (6%) either way. Those are all in Si, SiGe, SiC or SiO₂, and no other material's, passivant's or step's energy was checked. r²SCAN's anharmonic X–H stretches were on average 2.6% from 12 measured ones, some of them on free surfaces. That failed our check, as it did no better between like cases than predicting no change. Against 10 measured levels of dangling bonds at Si and SiC under SiO₂, HSE06 was 0.58 eV off on average (28% of the gap). That failed our check, as it did no better between like cases than predicting no change. On Si its +1/0 levels were on average 0.31 eV too low (28%), and its 0/−1 levels 0.13 eV too high (12%). Against 46 measured levels of main-group defects in bulk crystals, placed in the middle of such stacks' channels, HSE06 gave a value for 43, and was 0.13 eV off on average (7% of the gap). That missed our marks, but beat predicting no change between like cases. Against 24 measured levels of transition metals placed likewise, HSE06 was 0.18 eV off on average (13% of the gap). That passed our check. Against 9 measured levels in insulators, which are less surely assigned, HSE06 gave a value for 7, and was 0.54 eV off on average (8% of the insulator's calculated gap), mostly too low. That missed our marks, but beat predicting no change between like cases. Against 36 measured valence offsets at insulators, HSE06 was 0.73 eV off on average (36% of their size), mostly too low. That missed our marks, but beat predicting no change between like cases. HSE06's isotropic hyperfine couplings were a median of 22% from 9 measured ones. That missed our marks, but beat predicting no change between like cases. For amorphous Al₂O₃ on amorphous InGaZnO₄, the HSE06 barrier for holes from amorphous InGaZnO₄ into amorphous Al₂O₃, as a mean over its interfaces, is 1.21 eV (127%) under one laboratory's measurement, and has the opposite sign, so which side's band edge is the higher is probably wrong here."], "members": [{"member": "H", "note": "In HSE06 these two charges are never the lowest together. In HSE06's charge +3 the passivant has left the vacancy's neighbours, and bonds only to O270. The vacancy has itself moved or spread, so that charge's energies and levels include a rearrangement, which the bare defect's may lack. In HSE06's charge +2 the passivant has left the vacancy's neighbours, and bonds only to O201. That charge's energies and levels are those of the open vacancy with the passivant beside it. Bare: In r²SCAN charge +2 lies 0.22 eV lower, by its relaxation alone, once the defect has moved to a site nearby, which isn't counted here. Bare: In HSE06's charge +2 the stack has rebonded well beyond the defect, and an atom over 5 Å away has moved by over 1 Å. Its energy and levels include that rearrangement. With the passivant: In charge +3 the atoms ended in different forms in HSE06 and r²SCAN, so part of their difference is one of structure. With the passivant: In HSE06's charge +3 the stack has rebonded well beyond the defect, and an atom over 5 Å away has moved by over 1 Å. Its energy and levels include that rearrangement.", "HSE06": 0.92, "HISS": 1.37, "TASK": -0.27, "r²SCAN": -0.03}, {"member": "N", "note": "In HSE06's charge +4 the passivated vacancy has moved or spread, by the test that the bare one has. Such a charge's energies and levels include that rearrangement. Bare: In r²SCAN charge +2 lies 0.22 eV lower, by its relaxation alone, once the defect has moved to a site nearby, which isn't counted here. Bare: In HSE06's charge +2 the stack has rebonded well beyond the defect, and an atom over 5 Å away has moved by over 1 Å. Its energy and levels include that rearrangement. With the passivant: In r²SCAN charge +4 lies 0.19 eV lower, by its relaxation alone, once the defect has moved to a site nearby, which isn't counted here. With the passivant: In HSE06 these atoms have left their sites in the clean stack, by up to 2.0 Å: in charge +5, O233; in charge +4, N271, O233, O236 and O270; in charge +3, N271; in charge +2 and +1, O236. The energies and levels of such a charge include that rearrangement. With the passivant: In HSE06's charge +5, +4 and +3 the stack has rebonded well beyond the defect, and an atom over 5 Å away has moved by over 1 Å. Its energy and levels include that rearrangement. With the passivant: In HSE06 the far atoms' potential fits the model of charge +5 and +4 poorly, so its correction is less sure.", "TASK": 1.0, "r²SCAN": 1.08}]}]}